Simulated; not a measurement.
{"formula": "CH3O3PPb", "space_group": "R-3", "property": "band gap", "method": {"name": "HSE06, without phonons or spin–orbit coupling, but for the values that name the coupling", "program": "dft", "known_error": "In our tests on crystals other than halides to which it gave 4 to 6 eV, HSE06 missed 14 measured band gaps by 0.4 eV on average, nearly always too narrow, and 28 edges of absorption by as much, either way."}, "notes": ["HSE06's band edges were sought on its k-mesh, at points where the ground state's bands lie at or near their edges, and where its own levels pointed to a narrower gap. So a place that symmetry doesn't fix is usually taken from those bands, and is only rough.", "The change that spin–orbit coupling makes to the gap is from HSE06 made self-consistent with it.", "HSE06's band edges weren't searched for again with the coupling, so its gap with that may really be narrower.", "Coordinates of k are in the reciprocal axes of the conventional cell."], "caution": "The crystal's structure or ground state is in some doubt; see the notes after the results.", "values": {"band_gap_eV": 5.3, "gap_type": "indirect", "valence_top_at": "zone-boundary point k = (0, 1, 0.5)", "conduction_bottom_at": "near k = (1, 0, 0.14)", "least_direct_gap_eV": 5.61, "least_direct_gap_at": "near k = (0.92, −0.17, 0.33)", "band_gap_with_spin_orbit_eV": 5.19, "least_direct_gap_with_spin_orbit_eV": 5.33}, "structure": {"cell": {"a": 19.504, "c": 6.89}, "sites": [["Pb", "18f", 0.0479, 0.4455, 0.3621], ["H", "18f", 0.0193, 0.1507, 0.3415], ["H", "18f", 0.0795, 0.1616, 0.136], ["H", "18f", 0.0919, 0.8759, 0.3504], ["C", "18f", 0.0715, 0.1923, 0.2585], ["P", "18f", 0.0601, 0.4536, 0.8379], ["O", "18f", 0.0169, 0.7641, 0.9489], ["O", "18f", 0.0137, 0.4056, 0.0149], ["O", "18f", 0.0101, 0.4723, 0.6994]], "relaxed_in": "r²SCAN+rVV10", "starting_structure": "a calculated one from the Materials Project"}, "ground_state": {"method": "r²SCAN+rVV10", "program": "dft", "energy_above_hull_meV_per_atom": 22, "band_gap_eV": 4.6, "band_gap_with_spin_orbit_eV": 4.46, "magnetic_order": "none"}, "notes_on_the_results": {"notes": ["The remaining notes are on the crystal's structure and ground state.", "The ground state's band edges weren't searched for again with spin–orbit coupling, so its gap with that may be too wide."]}, "run_times": {"this_property": ["HSE06 single point with band energies, 2 runs (54 atoms): 43 s (5 k-points, bands at 3 k-points) and 45 s (7 k-points, bands at 4 k-points) on 16 vCPUs (AMD EPYC).", "HSE06+SOC single point with band energies (54 atoms, 5 k-points, bands at 3 k-points): 3.5 min on 32 vCPUs (AMD EPYC).", "Together these used 2.2 vCPU-hours."]}}